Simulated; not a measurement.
{"series": "Binding of F⁻, to give M(V) with 7 × fluoride, at a net charge of −2", "what_changes": "the element M", "about": "These values are gathered from the members' own records, and the series may have further members that aren't given here. A pair of members is compared in the methods that have both. The methods disagree on it if two put it in opposite orders, each by more than any stated margin, and it's otherwise too close to tell if one is within that margin. Signs are counted likewise. A percentage is null where the mean size is within the margin. Agreement between methods doesn't show that they're right.", "quantities": [{"quantity": "log₁₀ K of binding, with 12 outer waters", "methods_and_checks": ["Single points in def2-TZVPD and SMD water, with any CCSD(T) in a local approximation (DLPNO) and near its basis limit, on B3LYP-D4's structures and vibrations of the lowest forms that a learned potential proposed, at 25 °C. Any CCSD(T) has ωB97M-V's outer waters. All methods share their arrangements, which scatter by about 6 kJ/mol a solute, so small differences between members may be chance. Against 553 binding constants that were measured, or follow from measured constants, ωB97M-V's values with 12 outer waters were 2.5 powers of ten off on average (50% of their mean size), with a mean error of +1.8. The other methods' average misses were: PBE0-D3(BJ) 3.3, r²SCAN-D4 2.9, CCSD(T) 2.5 (on 131). Between like-charged cases that differ only in the ion or the ligand, the 2741 changes were off by 67% of their measured mean size, and 92% of the 1754 of a power of ten or more had the right sign. Within one oxidation state, the 2708 changes were off by 67% of their measured mean size, and 92% of the 1736 of a power of ten or more had the right sign. The check of ωB97M-V, whose marks were 2 powers of ten, 50% and 85%, was missed.", {"for": ["V", "Ta"], "about": "The local approximation can err more for a metal's oxo ions than for other species. On seven such reactions it was within 0.04 eV of canonical CCSD(T) for four, and off by 1.0, 2.2 and 2.3 powers of ten for the rest, the last being for HMnO₄'s pKa with no outer waters, which it puts at −2.0 against the canonical −4.3 (about 50% off)."}], "members": [{"member": "V", "note": "[VF₆]⁻ + F⁻ ⇌ [VF₇]²⁻.", "ωB97M-V": -12.8, "PBE0-D3(BJ)": -16.3, "r²SCAN-D4": -13.7, "CCSD(T)": -11.8}, {"member": "Nb", "note": "[NbF₆(H₂O)]⁻ + F⁻ ⇌ [NbF₇]²⁻ + H₂O.", "ωB97M-V": 2.5, "PBE0-D3(BJ)": 2.3, "r²SCAN-D4": 1.9}, {"member": "Ta", "note": "[TaF₆]⁻ + F⁻ ⇌ [TaF₇]²⁻.", "ωB97M-V": 3.0, "PBE0-D3(BJ)": -0.3, "r²SCAN-D4": 2.4, "CCSD(T)": 2.7}], "agreement": {"margin": 0.5, "all methods": {"on_each_member's_sign": {"agree": 2, "disagree": 0, "too_close_to_tell": 1}, "on_each_pair's_order": {"agree": 2, "disagree": 0, "too_close_to_tell": 1}}, "PBE0-D3(BJ) against ωB97M-V": {"on_each_member's_sign": {"agree": 2, "disagree": 0, "too_close_to_tell": 1}, "on_each_pair's_order": {"agree": 2, "disagree": 0, "too_close_to_tell": 1}, "mean_difference": -2.33, "mean_absolute_difference_as_percent_of_the_mean_size": 38.3, "mean_absolute_difference_in_changes_between_members_as_percent_of_their_mean_size": 20.9}, "r²SCAN-D4 against ωB97M-V": {"on_each_member's_sign": {"agree": 3, "disagree": 0}, "on_each_pair's_order": {"agree": 2, "disagree": 0, "too_close_to_tell": 1}, "mean_difference": -0.7, "mean_absolute_difference_as_percent_of_the_mean_size": 11.5, "mean_absolute_difference_in_changes_between_members_as_percent_of_their_mean_size": 1.9}, "CCSD(T) against ωB97M-V": {"on_each_member's_sign": {"agree": 2, "disagree": 0}, "on_each_pair's_order": {"agree": 1, "disagree": 0}, "mean_difference": 0.35, "mean_absolute_difference_as_percent_of_the_mean_size": 8.2, "mean_absolute_difference_in_changes_between_members_as_percent_of_their_mean_size": 8.2}}}, {"quantity": "log₁₀ K of binding, with no outer waters", "methods_and_checks": ["Single points in def2-TZVPD and SMD water, with any CCSD(T) in a local approximation (DLPNO) and near its basis limit, on B3LYP-D4's structures and vibrations of the lowest forms that a learned potential proposed, at 25 °C. Each species' form was chosen by ωB97M-V, allowing for outer waters, and so needn't be its lowest without them, or in another method. Against 553 binding constants that were measured, or follow from measured constants, ωB97M-V's values with no outer waters were 9.3 powers of ten off on average (185% of their mean size), with a mean error of +9.3. The other methods' average misses were: PBE0-D3(BJ) 10.0, r²SCAN-D4 10.1, LC-ωPBE-D3(BJ) 10.4, CCSD(T) 9.1 (on 188). Between like-charged cases that differ only in the ion or the ligand, the 2741 changes were off by 121% of their measured mean size, and 93% of the 1754 of a power of ten or more had the right sign. Within one oxidation state, the 2708 changes were off by 120% of their measured mean size, and 93% of the 1736 of a power of ten or more had the right sign. The check of ωB97M-V, whose marks were 2 powers of ten, 50% and 85%, was missed.", "The local approximation can err more for a metal's oxo ions than for other species. On seven such reactions it was within 0.04 eV of canonical CCSD(T) for four, and off by 1.0, 2.2 and 2.3 powers of ten for the rest, the last being for HMnO₄'s pKa with no outer waters, which it puts at −2.0 against the canonical −4.3 (about 50% off)."], "members": [{"member": "V", "note": "[VF₆]⁻ + F⁻ ⇌ [VF₇]²⁻.", "ωB97M-V": -7.7, "PBE0-D3(BJ)": -9.2, "r²SCAN-D4": -6.4, "LC-ωPBE-D3(BJ)": -10.4, "CCSD(T)": -6.8}, {"member": "Nb", "note": "[NbF₆]⁻ + F⁻ ⇌ [NbF₇]²⁻.", "ωB97M-V": 7.7, "PBE0-D3(BJ)": 6.6, "r²SCAN-D4": 9.0, "LC-ωPBE-D3(BJ)": 5.4, "CCSD(T)": 7.8}, {"member": "Ta", "note": "[TaF₆]⁻ + F⁻ ⇌ [TaF₇]²⁻.", "ωB97M-V": 8.5, "PBE0-D3(BJ)": 7.3, "r²SCAN-D4": 9.6, "LC-ωPBE-D3(BJ)": 6.4, "CCSD(T)": 8.2}], "agreement": {"margin": 0.5, "all methods": {"on_each_member's_sign": {"agree": 3, "disagree": 0}, "on_each_pair's_order": {"agree": 2, "disagree": 0, "too_close_to_tell": 1}}, "PBE0-D3(BJ) against ωB97M-V": {"on_each_member's_sign": {"agree": 3, "disagree": 0}, "on_each_pair's_order": {"agree": 3, "disagree": 0}, "mean_difference": -1.27, "mean_absolute_difference_as_percent_of_the_mean_size": 15.9, "mean_absolute_difference_in_changes_between_members_as_percent_of_their_mean_size": 2.5}, "r²SCAN-D4 against ωB97M-V": {"on_each_member's_sign": {"agree": 3, "disagree": 0}, "on_each_pair's_order": {"agree": 3, "disagree": 0}, "mean_difference": 1.23, "mean_absolute_difference_as_percent_of_the_mean_size": 15.5, "mean_absolute_difference_in_changes_between_members_as_percent_of_their_mean_size": 1.2}, "LC-ωPBE-D3(BJ) against ωB97M-V": {"on_each_member's_sign": {"agree": 3, "disagree": 0}, "on_each_pair's_order": {"agree": 3, "disagree": 0}, "mean_difference": -2.37, "mean_absolute_difference_as_percent_of_the_mean_size": 29.7, "mean_absolute_difference_in_changes_between_members_as_percent_of_their_mean_size": 3.7}, "CCSD(T) against ωB97M-V": {"on_each_member's_sign": {"agree": 3, "disagree": 0}, "on_each_pair's_order": {"agree": 2, "disagree": 0, "too_close_to_tell": 1}, "mean_difference": 0.233, "mean_absolute_difference_as_percent_of_the_mean_size": 5.4, "mean_absolute_difference_in_changes_between_members_as_percent_of_their_mean_size": 7.4}}}, {"quantity": "the product's shortest bond from the centre to that ligand, in Å", "methods_and_checks": ["B3LYP-D4 in C-PCM water, with no outer waters. Each species' form was chosen by ωB97M-V, allowing for outer waters, and so needn't be its lowest without them, or in another method."], "members": [{"member": "V", "note": "In [VF₇]²⁻.", "B3LYP-D4": 1.798}, {"member": "Nb", "note": "In [NbF₇]²⁻.", "B3LYP-D4": 1.966}, {"member": "Ta", "note": "In [TaF₇]²⁻.", "B3LYP-D4": 1.975}]}]}